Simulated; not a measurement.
{"series": "On the (110) face of a rutile difluoride, SiCl₄ hands one Cl to a metal atom, and leaves with one of the surface's halogen atoms", "what_changes": "the compound", "about": "These values are gathered from the members' own records, and the series may have further members that aren't given here. A pair of members is compared in the methods that have both. The methods disagree on it if two put it in opposite orders, each by more than any stated margin, and it's otherwise too close to tell if one is within that margin. Signs are counted likewise. A percentage is null where the mean size is within the margin. Agreement between methods doesn't show that they're right.", "quantities": [{"quantity": "the barrier from the lowest earlier minimum on the surface to the saddle, in eV", "methods_and_checks": ["A model of a step in thermal atomic layer etching. Materials and reagents are varied systematically, so this pair needn't be a known or workable etch. A star marks what is bound to the surface. Each gas is the one written molecule, though some would condense or form dimers, as those of Al and Ga do strongly. Plane-wave PAW DFT on slabs in the DFT code, with no zero-point terms. A learned potential proposed the structures, r²SCAN+rVV10 converged them, and any other method is a single point on those. This sort missed our check against the temperatures at which chlorosilanes begin to exchange Cl for F on fluoride powders, which tests only an order. Over 14 cases, the path's highest point over the free reagent in r²SCAN+rVV10 put 16 of 22 like pairs (73%) in the measured order, where the mark was 75% and chance gives 50%. No other reagent or sort of surface was tested. Si(CH₃)₄, which doesn't react, lay above SiCl₄ on 5 of the 5 fluorides that have both values, where the mark was 5 of 6. No single step's measured barrier was found. RPBE has no dispersion term, so can put a state that dispersion binds, as it does a large adsorbed molecule, far too high. The methods' agreement is therefore also counted without it. A search with twice the effort and another seed led DFT to a highest saddle or a product over 0.1 eV lower in 8 of 28 repeated cases (by up to 1.19 eV), and to another sort of outcome in 3. On bare oxides alone, it found a lower one in 4 of 7. "], "members": [{"member": "MgF₂", "note": "F* + SiCl₄ → Cl* + SiFCl₃. Si goes to a bridging F that isn't bonded to that Mg atom. Once the gas had left, the ligand moved to another atom.", "r²SCAN+rVV10": 0.7, "HSE06-D3(BJ)": 0.71, "rev-vdW-DF2": 0.68, "RPBE": 0.82, "ωB97M-V": 0.68}, {"member": "ZnF₂", "note": "F* + SiCl₄ → Cl* + SiFCl₃. Si goes to a bridging F that isn't bonded to that Zn atom.", "r²SCAN+rVV10": 0.66, "HSE06-D3(BJ)": 0.65, "rev-vdW-DF2": 0.61, "RPBE": 0.67, "ωB97M-V": 0.6}], "agreement": {"margin": 0.03, "all methods but RPBE": {"on_each_member's_sign": {"agree": 2, "disagree": 0}, "on_each_pair's_order": {"agree": 1, "disagree": 0}}, "all methods": {"on_each_member's_sign": {"agree": 2, "disagree": 0}, "on_each_pair's_order": {"agree": 1, "disagree": 0}}, "HSE06-D3(BJ) against r²SCAN+rVV10": {"on_each_member's_sign": {"agree": 2, "disagree": 0}, "on_each_pair's_order": {"agree": 1, "disagree": 0}, "mean_difference": 0.0, "mean_absolute_difference_as_percent_of_the_mean_size": 1.5, "mean_absolute_difference_in_changes_between_members_as_percent_of_their_mean_size": 50.0}, "rev-vdW-DF2 against r²SCAN+rVV10": {"on_each_member's_sign": {"agree": 2, "disagree": 0}, "on_each_pair's_order": {"agree": 1, "disagree": 0}, "mean_difference": -0.035, "mean_absolute_difference_as_percent_of_the_mean_size": 5.1, "mean_absolute_difference_in_changes_between_members_as_percent_of_their_mean_size": 75.0}, "ωB97M-V against r²SCAN+rVV10": {"on_each_member's_sign": {"agree": 2, "disagree": 0}, "on_each_pair's_order": {"agree": 1, "disagree": 0}, "mean_difference": -0.04, "mean_absolute_difference_as_percent_of_the_mean_size": 5.9, "mean_absolute_difference_in_changes_between_members_as_percent_of_their_mean_size": 100.0}, "RPBE against r²SCAN+rVV10": {"on_each_member's_sign": {"agree": 2, "disagree": 0}, "on_each_pair's_order": {"agree": 1, "disagree": 0}, "mean_difference": 0.065, "mean_absolute_difference_as_percent_of_the_mean_size": 9.6, "mean_absolute_difference_in_changes_between_members_as_percent_of_their_mean_size": 275.0}}}, {"quantity": "the largest rise on the whole way from the reactants to the products, any desorption included, in eV", "methods_and_checks": ["A model of a step in thermal atomic layer etching. Materials and reagents are varied systematically, so this pair needn't be a known or workable etch. A star marks what is bound to the surface. Each gas is the one written molecule, though some would condense or form dimers, as those of Al and Ga do strongly. Plane-wave PAW DFT on slabs in the DFT code, with no zero-point terms. A learned potential proposed the structures, r²SCAN+rVV10 converged them, and any other method is a single point on those. This sort missed our check against the temperatures at which chlorosilanes begin to exchange Cl for F on fluoride powders, which tests only an order. Over 14 cases, the path's highest point over the free reagent in r²SCAN+rVV10 put 16 of 22 like pairs (73%) in the measured order, where the mark was 75% and chance gives 50%. No other reagent or sort of surface was tested. Si(CH₃)₄, which doesn't react, lay above SiCl₄ on 5 of the 5 fluorides that have both values, where the mark was 5 of 6. No single step's measured barrier was found. RPBE has no dispersion term, so can put a state that dispersion binds, as it does a large adsorbed molecule, far too high. The methods' agreement is therefore also counted without it. A search with twice the effort and another seed led DFT to a highest saddle or a product over 0.1 eV lower in 8 of 28 repeated cases (by up to 1.19 eV), and to another sort of outcome in 3. On bare oxides alone, it found a lower one in 4 of 7. "], "members": [{"member": "MgF₂", "note": "F* + SiCl₄ → Cl* + SiFCl₃. Si goes to a bridging F that isn't bonded to that Mg atom. Once the gas had left, the ligand moved to another atom. In r²SCAN+rVV10 it is the leaving molecule's desorption (with any later settling of the surface), after the exchange, from the most strongly bound state that a separate search found, into which no path was calculated. Along the path alone it's 0.70 eV.", "r²SCAN+rVV10": 0.94, "HSE06-D3(BJ)": 0.98, "rev-vdW-DF2": 0.76, "RPBE": 1.05, "ωB97M-V": 0.91}, {"member": "ZnF₂", "note": "F* + SiCl₄ → Cl* + SiFCl₃. Si goes to a bridging F that isn't bonded to that Zn atom. In r²SCAN+rVV10 it is the leaving molecule's desorption (with any later settling of the surface), after the exchange, from the most strongly bound state that a separate search found, into which no path was calculated. Along the path alone it's 0.66 eV.", "r²SCAN+rVV10": 0.89, "HSE06-D3(BJ)": 0.85, "rev-vdW-DF2": 0.61, "RPBE": 1.04, "ωB97M-V": 0.79}], "agreement": {"margin": 0.03, "all methods but RPBE": {"on_each_member's_sign": {"agree": 2, "disagree": 0}, "on_each_pair's_order": {"agree": 1, "disagree": 0}}, "all methods": {"on_each_member's_sign": {"agree": 2, "disagree": 0}, "on_each_pair's_order": {"agree": 0, "disagree": 0, "too_close_to_tell": 1}}, "HSE06-D3(BJ) against r²SCAN+rVV10": {"on_each_member's_sign": {"agree": 2, "disagree": 0}, "on_each_pair's_order": {"agree": 1, "disagree": 0}, "mean_difference": 0.0, "mean_absolute_difference_as_percent_of_the_mean_size": 4.4, "mean_absolute_difference_in_changes_between_members_as_percent_of_their_mean_size": 160.0}, "rev-vdW-DF2 against r²SCAN+rVV10": {"on_each_member's_sign": {"agree": 2, "disagree": 0}, "on_each_pair's_order": {"agree": 1, "disagree": 0}, "mean_difference": -0.23, "mean_absolute_difference_as_percent_of_the_mean_size": 25.1, "mean_absolute_difference_in_changes_between_members_as_percent_of_their_mean_size": 200.0}, "ωB97M-V against r²SCAN+rVV10": {"on_each_member's_sign": {"agree": 2, "disagree": 0}, "on_each_pair's_order": {"agree": 1, "disagree": 0}, "mean_difference": -0.065, "mean_absolute_difference_as_percent_of_the_mean_size": 7.1, "mean_absolute_difference_in_changes_between_members_as_percent_of_their_mean_size": 140.0}, "RPBE against r²SCAN+rVV10": {"on_each_member's_sign": {"agree": 2, "disagree": 0}, "on_each_pair's_order": {"agree": 0, "disagree": 0, "too_close_to_tell": 1}, "mean_difference": 0.13, "mean_absolute_difference_as_percent_of_the_mean_size": 14.2, "mean_absolute_difference_in_changes_between_members_as_percent_of_their_mean_size": 80.0}}}, {"quantity": "the saddle's energy from the gas, in eV", "methods_and_checks": ["A model of a step in thermal atomic layer etching. Materials and reagents are varied systematically, so this pair needn't be a known or workable etch. A star marks what is bound to the surface. Each gas is the one written molecule, though some would condense or form dimers, as those of Al and Ga do strongly. Plane-wave PAW DFT on slabs in the DFT code, with no zero-point terms. A learned potential proposed the structures, r²SCAN+rVV10 converged them, and any other method is a single point on those. This sort missed our check against the temperatures at which chlorosilanes begin to exchange Cl for F on fluoride powders, which tests only an order. Over 14 cases, the path's highest point over the free reagent in r²SCAN+rVV10 put 16 of 22 like pairs (73%) in the measured order, where the mark was 75% and chance gives 50%. No other reagent or sort of surface was tested. Si(CH₃)₄, which doesn't react, lay above SiCl₄ on 5 of the 5 fluorides that have both values, where the mark was 5 of 6. No single step's measured barrier was found. RPBE has no dispersion term, so can put a state that dispersion binds, as it does a large adsorbed molecule, far too high. The methods' agreement is therefore also counted without it. A search with twice the effort and another seed led DFT to a highest saddle or a product over 0.1 eV lower in 8 of 28 repeated cases (by up to 1.19 eV), and to another sort of outcome in 3. On bare oxides alone, it found a lower one in 4 of 7. "], "members": [{"member": "MgF₂", "note": "F* + SiCl₄ → Cl* + SiFCl₃. Si goes to a bridging F that isn't bonded to that Mg atom. Once the gas had left, the ligand moved to another atom.", "r²SCAN+rVV10": -0.03, "HSE06-D3(BJ)": -0.1, "rev-vdW-DF2": 0.11, "RPBE": 1.05, "ωB97M-V": -0.04}, {"member": "ZnF₂", "note": "F* + SiCl₄ → Cl* + SiFCl₃. Si goes to a bridging F that isn't bonded to that Zn atom.", "r²SCAN+rVV10": -0.17, "HSE06-D3(BJ)": -0.11, "rev-vdW-DF2": 0.0, "RPBE": 1.04, "ωB97M-V": -0.16}], "agreement": {"margin": 0.03, "all methods but RPBE": {"on_each_member's_sign": {"agree": 0, "disagree": 1, "too_close_to_tell": 1}, "on_each_pair's_order": {"agree": 0, "disagree": 0, "too_close_to_tell": 1}}, "all methods": {"on_each_member's_sign": {"agree": 0, "disagree": 2}, "on_each_pair's_order": {"agree": 0, "disagree": 0, "too_close_to_tell": 1}}, "HSE06-D3(BJ) against r²SCAN+rVV10": {"on_each_member's_sign": {"agree": 1, "disagree": 0, "too_close_to_tell": 1}, "on_each_pair's_order": {"agree": 0, "disagree": 0, "too_close_to_tell": 1}, "mean_difference": -0.005, "mean_absolute_difference_as_percent_of_the_mean_size": 65.0, "mean_absolute_difference_in_changes_between_members_as_percent_of_their_mean_size": 92.9}, "rev-vdW-DF2 against r²SCAN+rVV10": {"on_each_member's_sign": {"agree": 0, "disagree": 0, "too_close_to_tell": 2}, "on_each_pair's_order": {"agree": 1, "disagree": 0}, "mean_difference": 0.155, "mean_absolute_difference_as_percent_of_the_mean_size": 155.0, "mean_absolute_difference_in_changes_between_members_as_percent_of_their_mean_size": 21.4}, "ωB97M-V against r²SCAN+rVV10": {"on_each_member's_sign": {"agree": 1, "disagree": 0, "too_close_to_tell": 1}, "on_each_pair's_order": {"agree": 1, "disagree": 0}, "mean_difference": 0.0, "mean_absolute_difference_as_percent_of_the_mean_size": 10.0, "mean_absolute_difference_in_changes_between_members_as_percent_of_their_mean_size": 14.3}, "RPBE against r²SCAN+rVV10": {"on_each_member's_sign": {"agree": 0, "disagree": 1, "too_close_to_tell": 1}, "on_each_pair's_order": {"agree": 0, "disagree": 0, "too_close_to_tell": 1}, "mean_difference": 1.15, "mean_absolute_difference_as_percent_of_the_mean_size": 1145.0, "mean_absolute_difference_in_changes_between_members_as_percent_of_their_mean_size": 92.9}}}, {"quantity": "the adsorption energy, in eV", "methods_and_checks": ["A model of a step in thermal atomic layer etching. Materials and reagents are varied systematically, so this pair needn't be a known or workable etch. A star marks what is bound to the surface. Each gas is the one written molecule, though some would condense or form dimers, as those of Al and Ga do strongly. Plane-wave PAW DFT on slabs in the DFT code, with no zero-point terms. A learned potential proposed the structures, r²SCAN+rVV10 converged them, and any other method is a single point on those. This sort missed our check against the temperatures at which chlorosilanes begin to exchange Cl for F on fluoride powders, which tests only an order. Over 14 cases, the path's highest point over the free reagent in r²SCAN+rVV10 put 16 of 22 like pairs (73%) in the measured order, where the mark was 75% and chance gives 50%. No other reagent or sort of surface was tested. Si(CH₃)₄, which doesn't react, lay above SiCl₄ on 5 of the 5 fluorides that have both values, where the mark was 5 of 6. No single step's measured barrier was found. RPBE has no dispersion term, so can put a state that dispersion binds, as it does a large adsorbed molecule, far too high. The methods' agreement is therefore also counted without it. A search with twice the effort and another seed led DFT to a highest saddle or a product over 0.1 eV lower in 8 of 28 repeated cases (by up to 1.19 eV), and to another sort of outcome in 3. On bare oxides alone, it found a lower one in 4 of 7. "], "members": [{"member": "MgF₂", "note": "F* + SiCl₄ → Cl* + SiFCl₃. Once the gas had left, the ligand moved to another atom.", "r²SCAN+rVV10": -0.73, "HSE06-D3(BJ)": -0.81, "rev-vdW-DF2": -0.57, "RPBE": 0.23, "ωB97M-V": -0.71}, {"member": "ZnF₂", "note": "F* + SiCl₄ → Cl* + SiFCl₃.", "r²SCAN+rVV10": -0.83, "HSE06-D3(BJ)": -0.76, "rev-vdW-DF2": -0.61, "RPBE": 0.37, "ωB97M-V": -0.76}], "agreement": {"margin": 0.03, "all methods but RPBE": {"on_each_member's_sign": {"agree": 2, "disagree": 0}, "on_each_pair's_order": {"agree": 0, "disagree": 1}}, "all methods": {"on_each_member's_sign": {"agree": 0, "disagree": 2}, "on_each_pair's_order": {"agree": 0, "disagree": 1}}, "HSE06-D3(BJ) against r²SCAN+rVV10": {"on_each_member's_sign": {"agree": 2, "disagree": 0}, "on_each_pair's_order": {"agree": 0, "disagree": 1}, "mean_difference": -0.005, "mean_absolute_difference_as_percent_of_the_mean_size": 9.6, "mean_absolute_difference_in_changes_between_members_as_percent_of_their_mean_size": 150.0}, "rev-vdW-DF2 against r²SCAN+rVV10": {"on_each_member's_sign": {"agree": 2, "disagree": 0}, "on_each_pair's_order": {"agree": 1, "disagree": 0}, "mean_difference": 0.19, "mean_absolute_difference_as_percent_of_the_mean_size": 24.4, "mean_absolute_difference_in_changes_between_members_as_percent_of_their_mean_size": 60.0}, "ωB97M-V against r²SCAN+rVV10": {"on_each_member's_sign": {"agree": 2, "disagree": 0}, "on_each_pair's_order": {"agree": 1, "disagree": 0}, "mean_difference": 0.045, "mean_absolute_difference_as_percent_of_the_mean_size": 5.8, "mean_absolute_difference_in_changes_between_members_as_percent_of_their_mean_size": 50.0}, "RPBE against r²SCAN+rVV10": {"on_each_member's_sign": {"agree": 0, "disagree": 2}, "on_each_pair's_order": {"agree": 0, "disagree": 1}, "mean_difference": 1.08, "mean_absolute_difference_as_percent_of_the_mean_size": 138.5, "mean_absolute_difference_in_changes_between_members_as_percent_of_their_mean_size": 240.0}}}, {"quantity": "the reaction energy, in eV", "methods_and_checks": ["A model of a step in thermal atomic layer etching. Materials and reagents are varied systematically, so this pair needn't be a known or workable etch. A star marks what is bound to the surface. Each gas is the one written molecule, though some would condense or form dimers, as those of Al and Ga do strongly. Plane-wave PAW DFT on slabs in the DFT code, with no zero-point terms. A learned potential proposed the structures, r²SCAN+rVV10 converged them, and any other method is a single point on those. This sort missed our check against the temperatures at which chlorosilanes begin to exchange Cl for F on fluoride powders, which tests only an order. Over 14 cases, the path's highest point over the free reagent in r²SCAN+rVV10 put 16 of 22 like pairs (73%) in the measured order, where the mark was 75% and chance gives 50%. No other reagent or sort of surface was tested. Si(CH₃)₄, which doesn't react, lay above SiCl₄ on 5 of the 5 fluorides that have both values, where the mark was 5 of 6. No single step's measured barrier was found. RPBE has no dispersion term, so can put a state that dispersion binds, as it does a large adsorbed molecule, far too high. The methods' agreement is therefore also counted without it. A search with twice the effort and another seed led DFT to a highest saddle or a product over 0.1 eV lower in 8 of 28 repeated cases (by up to 1.19 eV), and to another sort of outcome in 3. On bare oxides alone, it found a lower one in 4 of 7. "], "members": [{"member": "MgF₂", "note": "F* + SiCl₄ → Cl* + SiFCl₃. Once the gas had left, the ligand moved to another atom. A first search with the ligand held on the reacting atom put it 0.5 eV higher in r²SCAN+rVV10.", "r²SCAN+rVV10": -0.19, "HSE06-D3(BJ)": -0.21, "rev-vdW-DF2": -0.06, "RPBE": 0.07, "ωB97M-V": -0.2}, {"member": "ZnF₂", "note": "F* + SiCl₄ → Cl* + SiFCl₃.", "r²SCAN+rVV10": -0.8, "HSE06-D3(BJ)": -0.73, "rev-vdW-DF2": -0.77, "RPBE": -0.54, "ωB97M-V": -0.81}], "agreement": {"margin": 0.03, "all methods but RPBE": {"on_each_member's_sign": {"agree": 2, "disagree": 0}, "on_each_pair's_order": {"agree": 1, "disagree": 0}}, "all methods": {"on_each_member's_sign": {"agree": 1, "disagree": 1}, "on_each_pair's_order": {"agree": 1, "disagree": 0}}, "HSE06-D3(BJ) against r²SCAN+rVV10": {"on_each_member's_sign": {"agree": 2, "disagree": 0}, "on_each_pair's_order": {"agree": 1, "disagree": 0}, "mean_difference": 0.025, "mean_absolute_difference_as_percent_of_the_mean_size": 9.1, "mean_absolute_difference_in_changes_between_members_as_percent_of_their_mean_size": 14.8}, "rev-vdW-DF2 against r²SCAN+rVV10": {"on_each_member's_sign": {"agree": 2, "disagree": 0}, "on_each_pair's_order": {"agree": 1, "disagree": 0}, "mean_difference": 0.08, "mean_absolute_difference_as_percent_of_the_mean_size": 16.2, "mean_absolute_difference_in_changes_between_members_as_percent_of_their_mean_size": 16.4}, "ωB97M-V against r²SCAN+rVV10": {"on_each_member's_sign": {"agree": 2, "disagree": 0}, "on_each_pair's_order": {"agree": 1, "disagree": 0}, "mean_difference": -0.01, "mean_absolute_difference_as_percent_of_the_mean_size": 2.0, "mean_absolute_difference_in_changes_between_members_as_percent_of_their_mean_size": 0.0}, "RPBE against r²SCAN+rVV10": {"on_each_member's_sign": {"agree": 1, "disagree": 1}, "on_each_pair's_order": {"agree": 1, "disagree": 0}, "mean_difference": 0.26, "mean_absolute_difference_as_percent_of_the_mean_size": 52.5, "mean_absolute_difference_in_changes_between_members_as_percent_of_their_mean_size": 0.0}}}]}